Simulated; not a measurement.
{"formula": "Ba3CaIrO6", "space_group": "R-3c", "property": "shifts of the vibrations at Γ with pressure", "method": {"name": "harmonic modes at Γ, from force constants by displacements in r²SCAN, in cells with 1% less and more volume, with the shape and atoms relaxed, in the same magnetic order", "program": "The DFT code, with our own scripts for the modes and their slopes", "known_error": "We haven't tested a magnet's slopes against measurement, but in 14 insulators without moments, half of 62 measured slopes, all under 10 cm⁻¹ per GPa, were met within 0.4."}, "notes": ["A Grüneisen parameter is −d ln ν/d ln V, and a slope is that times the frequency over the bulk modulus, both at zero pressure and 0 K.", "In our tests, two codes' Grüneisen parameters differed by up to 0.15 for lines above 170 cm⁻¹, and mostly by up to 0.4 for those from 90 to 150, and none under 90 was compared. For a line near 90 cm⁻¹ that pressure softens fast, they were −5.9 and −4.4.", "Polar modes are taken at their transverse frequencies.", "The magnetic order lowers the symmetry, and so splits some lines. Their means are given.", "The values leave out spin–orbit coupling.", "The remaining notes are on the crystal's structure and ground state.", "The magnetic orders were compared without spin–orbit coupling, which is strong on Ir, and can change which is lowest.", "r²SCAN can choose the wrong magnetic order, or give one to a crystal that really has none."], "caution": "The crystal's structure or ground state is in some doubt; see the notes after the results.", "structure": {"cell": {"a": 10.253, "c": 11.741}, "sites": [["Ba", "18e", 0.3623, 0, 0.25], ["Ca", "6a", 0, 0, 0.25], ["Ir", "6b", 0, 0, 0], ["O", "36f", 0.0183, 0.168, 0.3939]], "relaxed_in": "r²SCAN", "starting_structure": "a guess, made by putting other elements into another crystal's structure, and relaxing or resizing it with learned potentials"}, "values": {"highest_mode_slope_cm-1_per_GPa": 5.1, "highest_mode_gruneisen_parameter": 0.91, "least_gruneisen_parameter_of_modes_from_50_cm-1": 0.6, "modes": [{"frequency_cm-1": 87, "symmetry": "Eg", "allowed_in": "Raman", "gruneisen_parameter": 2.9, "slope_cm-1_per_GPa": 2.4, "kinetic_energy_and_motion": "Ba 98%"}, {"frequency_cm-1": 88, "symmetry": "A2g", "allowed_in": "neither Raman nor infrared", "gruneisen_parameter": 1.9, "slope_cm-1_per_GPa": 1.6, "kinetic_energy_and_motion": "Ba 99%"}, {"frequency_cm-1": 89, "symmetry": "A1g", "allowed_in": "Raman", "gruneisen_parameter": 2.5, "slope_cm-1_per_GPa": 2.2, "kinetic_energy_and_motion": "Ba 100%"}, {"frequency_cm-1": 89, "symmetry": "Eu", "allowed_in": "infrared", "gruneisen_parameter": 1.9, "slope_cm-1_per_GPa": 1.6, "kinetic_energy_and_motion": "Ba 98%"}, {"frequency_cm-1": 91, "symmetry": "A2u", "allowed_in": "infrared", "gruneisen_parameter": 2.3, "slope_cm-1_per_GPa": 2.0, "kinetic_energy_and_motion": "Ba 92%"}, {"frequency_cm-1": 106, "symmetry": "Eg", "allowed_in": "Raman", "gruneisen_parameter": 0.6, "slope_cm-1_per_GPa": 0.7, "kinetic_energy_and_motion": "Ba 86%"}, {"frequency_cm-1": 107, "symmetry": "A2u", "allowed_in": "infrared", "gruneisen_parameter": 3.0, "slope_cm-1_per_GPa": 3.1, "kinetic_energy_and_motion": "Ba 51%, Ir 33%"}, {"frequency_cm-1": 112, "symmetry": "Eu", "allowed_in": "infrared", "gruneisen_parameter": 0.9, "slope_cm-1_per_GPa": 1.0, "kinetic_energy_and_motion": "Ir 54%, Ba 34%; shifts IrO₆ groups"}, {"frequency_cm-1": 120, "symmetry": "A2g", "allowed_in": "neither Raman nor infrared", "gruneisen_parameter": 1.4, "slope_cm-1_per_GPa": 1.7, "kinetic_energy_and_motion": "Ba 92%"}, {"frequency_cm-1": 125, "symmetry": "A1u", "allowed_in": "neither Raman nor infrared", "gruneisen_parameter": 1.4, "slope_cm-1_per_GPa": 1.6, "kinetic_energy_and_motion": "Ba 89%"}, {"frequency_cm-1": 127, "symmetry": "Eg", "allowed_in": "Raman", "gruneisen_parameter": 2.0, "slope_cm-1_per_GPa": 2.4, "kinetic_energy_and_motion": "Ba 90%"}, {"frequency_cm-1": 128, "symmetry": "Eu", "allowed_in": "infrared", "gruneisen_parameter": 2.5, "slope_cm-1_per_GPa": 3.0, "kinetic_energy_and_motion": "Ir 51%, Ba 36%; shifts IrO₆ groups"}, {"frequency_cm-1": 146, "symmetry": "Eu", "allowed_in": "infrared", "gruneisen_parameter": 2.4, "slope_cm-1_per_GPa": 3.4, "kinetic_energy_and_motion": "Ba 70%, Ir 20%"}, {"frequency_cm-1": 155, "symmetry": "A1u", "allowed_in": "neither Raman nor infrared", "gruneisen_parameter": 1.5, "slope_cm-1_per_GPa": 2.3, "kinetic_energy_and_motion": "Ir 75%; shifts IrO₆ groups"}, {"frequency_cm-1": 185, "symmetry": "A2g", "allowed_in": "neither Raman nor infrared", "gruneisen_parameter": 2.54, "slope_cm-1_per_GPa": 4.5, "kinetic_energy_and_motion": "O 99%; turns IrO₆ groups"}, {"frequency_cm-1": 190, "symmetry": "Eg", "allowed_in": "Raman", "gruneisen_parameter": 1.38, "slope_cm-1_per_GPa": 2.5, "kinetic_energy_and_motion": "O 40%, Ca 36%, Ba 24%"}, {"frequency_cm-1": 199, "symmetry": "A1g", "allowed_in": "Raman", "gruneisen_parameter": 2.54, "slope_cm-1_per_GPa": 4.9, "kinetic_energy_and_motion": "O 100%; turns IrO₆ groups"}, {"frequency_cm-1": 219, "symmetry": "Eu", "allowed_in": "infrared", "gruneisen_parameter": 0.69, "slope_cm-1_per_GPa": 1.5, "kinetic_energy_and_motion": "Ca 81%"}, {"frequency_cm-1": 246, "symmetry": "A2g", "allowed_in": "neither Raman nor infrared", "gruneisen_parameter": 0.9, "slope_cm-1_per_GPa": 2.1, "kinetic_energy_and_motion": "Ca 62%, O 31%"}, {"frequency_cm-1": 247, "symmetry": "Eg", "allowed_in": "Raman", "gruneisen_parameter": 1.76, "slope_cm-1_per_GPa": 4.2, "kinetic_energy_and_motion": "O 95%; turns IrO₆ groups"}, {"frequency_cm-1": 254, "symmetry": "A2u", "allowed_in": "infrared", "gruneisen_parameter": 1.44, "slope_cm-1_per_GPa": 3.5, "kinetic_energy_and_motion": "O 99%; bends IrO₆ groups"}, {"frequency_cm-1": 275, "symmetry": "A1u", "allowed_in": "neither Raman nor infrared", "gruneisen_parameter": 1.27, "slope_cm-1_per_GPa": 3.4, "kinetic_energy_and_motion": "O 100%; bends IrO₆ groups"}, {"frequency_cm-1": 282, "symmetry": "A2u", "allowed_in": "infrared", "gruneisen_parameter": 1.4, "slope_cm-1_per_GPa": 3.8, "kinetic_energy_and_motion": "Ca 75%"}, {"frequency_cm-1": 289, "symmetry": "Eg", "allowed_in": "Raman", "gruneisen_parameter": 1.16, "slope_cm-1_per_GPa": 3.2, "kinetic_energy_and_motion": "O 69%, Ca 31%"}, {"frequency_cm-1": 312, "symmetry": "Eu", "allowed_in": "infrared", "gruneisen_parameter": 0.84, "slope_cm-1_per_GPa": 2.5, "kinetic_energy_and_motion": "O 88%; bends IrO₆ groups"}, {"frequency_cm-1": 331, "symmetry": "Eg", "allowed_in": "Raman", "gruneisen_parameter": 1.5, "slope_cm-1_per_GPa": 4.8, "kinetic_energy_and_motion": "O 90%; bends IrO₆ groups"}, {"frequency_cm-1": 336, "symmetry": "Eu", "allowed_in": "infrared", "gruneisen_parameter": 0.99, "slope_cm-1_per_GPa": 3.2, "kinetic_energy_and_motion": "O 93%; bends IrO₆ groups"}, {"frequency_cm-1": 353, "symmetry": "Eg", "allowed_in": "Raman", "gruneisen_parameter": 1.15, "slope_cm-1_per_GPa": 3.9, "kinetic_energy_and_motion": "O 98%; bends IrO₆ groups"}, {"frequency_cm-1": 355, "symmetry": "Eu", "allowed_in": "infrared", "gruneisen_parameter": 1.38, "slope_cm-1_per_GPa": 4.7, "kinetic_energy_and_motion": "O 98%; bends IrO₆ groups"}, {"frequency_cm-1": 374, "symmetry": "A2g", "allowed_in": "neither Raman nor infrared", "gruneisen_parameter": 1.54, "slope_cm-1_per_GPa": 5.5, "kinetic_energy_and_motion": "O 67%, Ca 33%; bends IrO₆ groups"}, {"frequency_cm-1": 385, "symmetry": "Eu", "allowed_in": "infrared", "gruneisen_parameter": 1.32, "slope_cm-1_per_GPa": 4.9, "kinetic_energy_and_motion": "O 92%; bends IrO₆ groups"}, {"frequency_cm-1": 386, "symmetry": "A2u", "allowed_in": "infrared", "gruneisen_parameter": 1.29, "slope_cm-1_per_GPa": 4.8, "kinetic_energy_and_motion": "O 80%; bends IrO₆ groups"}, {"frequency_cm-1": 418, "symmetry": "A1g", "allowed_in": "Raman", "gruneisen_parameter": 1.0, "slope_cm-1_per_GPa": 4.0, "kinetic_energy_and_motion": "O 100%; bends IrO₆ groups"}, {"frequency_cm-1": 444, "symmetry": "Eu", "allowed_in": "infrared", "gruneisen_parameter": 1.33, "slope_cm-1_per_GPa": 5.7, "kinetic_energy_and_motion": "O 85%; stretches Ir–O antisymmetrically"}, {"frequency_cm-1": 450, "symmetry": "A2u", "allowed_in": "infrared", "gruneisen_parameter": 1.44, "slope_cm-1_per_GPa": 6.2, "kinetic_energy_and_motion": "O 86%; stretches Ir–O antisymmetrically"}, {"frequency_cm-1": 453, "symmetry": "A1u", "allowed_in": "neither Raman nor infrared", "gruneisen_parameter": 0.97, "slope_cm-1_per_GPa": 4.2, "kinetic_energy_and_motion": "O 88%; bends IrO₆ groups"}, {"frequency_cm-1": 481, "symmetry": "A1u", "allowed_in": "neither Raman nor infrared", "gruneisen_parameter": 1.22, "slope_cm-1_per_GPa": 5.6, "kinetic_energy_and_motion": "O 96%; stretches Ir–O antisymmetrically"}, {"frequency_cm-1": 486, "symmetry": "Eu", "allowed_in": "infrared", "gruneisen_parameter": 1.19, "slope_cm-1_per_GPa": 5.6, "kinetic_energy_and_motion": "O 90%; stretches Ir–O antisymmetrically"}, {"frequency_cm-1": 487, "symmetry": "Eg", "allowed_in": "Raman", "gruneisen_parameter": 1.11, "slope_cm-1_per_GPa": 5.2, "kinetic_energy_and_motion": "O 100%; stretches Ir–O antisymmetrically"}, {"frequency_cm-1": 512, "symmetry": "Eg", "allowed_in": "Raman", "gruneisen_parameter": 1.04, "slope_cm-1_per_GPa": 5.1, "kinetic_energy_and_motion": "O 99%; stretches Ir–O antisymmetrically"}, {"frequency_cm-1": 525, "symmetry": "A2g", "allowed_in": "neither Raman nor infrared", "gruneisen_parameter": 0.73, "slope_cm-1_per_GPa": 3.7, "kinetic_energy_and_motion": "O 100%; stretches Ir–O symmetrically"}, {"frequency_cm-1": 579, "symmetry": "A1g", "allowed_in": "Raman", "gruneisen_parameter": 0.91, "slope_cm-1_per_GPa": 5.1, "kinetic_energy_and_motion": "O 100%; stretches Ir–O symmetrically"}], "bulk_modulus_GPa": 104, "percent_change_of_axes_for_1_percent_of_volume": {"a": 0.36, "c": 0.29}}, "ground_state": {"method": "r²SCAN", "program": "dft", "energy_above_hull_meV_per_atom": 0, "magnetic_order": "ferromagnetic", "kind_of_order_is_decided_in_this_method": false}, "notes_on_the_results": {"notes": ["A separate calculation of its harmonic spectrum, by frozen waves, found no imaginary mode at its own wavevectors.", "The remaining notes are on the crystal's structure and ground state.", "The magnetic order is undecided, since the lowest states are too close to rank with confidence.", "A distortion to a lower symmetry strains the crystal by up to 0.7% and shifts atoms by up to 0.04 Å, which is averaged out in the structure that is given.", "Without a U, the gap in r²SCAN of a compound with moments on an open d shell can be several times too narrow."]}, "run_times": {"this_property": ["r²SCAN relaxation in a fixed cell, 7 runs (22 atoms, 120 k-points, spin-polarised): from 36 s (1 step) to 94 s (5 steps) on 16 vCPUs (AMD EPYC), summing to 8.0 min.", "r²SCAN finite-difference Γ-point phonons with their ground state, 3 runs (22 atoms, 120 k-points, spin-polarised): 34 to 42 min each on 16 vCPUs (Intel Xeon), summing to 1.9 h.", "Together these used 32 vCPU-hours."]}}